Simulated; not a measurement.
{"formula": "ZrTi4Co", "space_group": "C2/m", "property": "orbital make-up of the electronic states", "method": {"name": "r²SCAN, with Löwdin's projections of the states", "program": "our DFT code", "known_error": "In our tests on 61 crystals, our DFT code and VASP agreed within 0.05 eV on a centre and 1 point on a share nine times in ten, but another choice of orbitals often changes a share by 10 to 60% of itself, and typically moves a centre by 0.1 eV, or by 0.3 for an early metal's d and 0.7 for a metal's p."}, "notes": ["Our DFT code projects the states on free atoms' orbitals, made orthogonal by Löwdin's method, and our own script averages over energy, so counts and shares are approximate.", "A shell's centre is the mean energy of the middle 80% of its filled states, over all its element's atoms, and its marks are the means around their 10% and 90% points. Its count includes its share of the bonds, so a formally empty shell has one too.", "Energies are from the Fermi level, and states are counted down to −12 eV, or −17 for Zr 4d and Ti 3d. A shell may have gaps between its marks, so its centre is a mean and needn't be a level. Weight in a distant band can pull a mark far out, and the centre too.", "Densities of states are of both spins, and are converged to about 5%, except beside narrow peaks and in dips. Those at the Fermi level are averaged over about 0.1 eV, so beside a steep edge they take in its tail.", "The rest of the states lies in shells that aren't named, such as most elements' outer s, or in no orbital, as between the atoms. Most metals' empty p shells aren't projected on, so their neighbours' counts and shares take in part of that weight.", "The remaining notes are on the crystal's structure and ground state.", "r²SCAN puts the magnetic metals Cr, Fe and Co too low in energy beside many of their compounds, so one that has been made can seem unstable, most of all where that element is among its competing phases.", "r²SCAN can give a metal moments that are too large, or that the real one lacks, and can choose the wrong order."], "values": {"filled_shells": {"Zr 4d": {"electrons_per_atom": 3.3, "centre_eV": -1.79, "lower_mark_eV": -3.3, "upper_mark_eV": -0.5}, "Ti 3d": {"electrons_per_atom": 2.9, "centre_eV": -1.38, "lower_mark_eV": -3.0, "upper_mark_eV": -0.3}, "Co 3d": {"electrons_per_atom": 7.8, "centre_eV": -2.36, "lower_mark_eV": -3.5, "upper_mark_eV": -1.2}}, "states_at_the_fermi_level_per_eV_per_atom": 0.85, "mean_states_per_eV_per_atom_in_ranges_from_the_fermi_level": {"−1.5 to 0 eV": 1.17, "−0.3 to 0 eV": 1.08, "0 to 0.3 eV": 0.89, "0 to 1.5 eV": 1.32}, "shares_at_the_fermi_level_percent": {"Ti 3d": 67, "Zr 4d": 11, "Co 3d": 7, "the rest": 15}, "states_at_the_fermi_level_per_eV_per_atom_of_its_element": {"Zr 4d": 0.57, "Ti 3d": 0.85, "Co 3d": 0.35}}, "structure": {"cell": {"a": 9.685, "b": 4.459, "c": 5.519, "beta": 121.4}, "sites": [["Zr", "2a", 0, 0, 0], ["Ti", "4i", 0.2895, 0, 0.6526], ["Ti", "4i", 0.3506, 0, 0.1968], ["Co", "2c", 0, 0, 0.5]], "relaxed_in": "r²SCAN", "starting_structure": "a calculated one from the Alexandria database"}, "ground_state": {"method": "r²SCAN", "program": "our DFT code", "energy_above_hull_meV_per_atom": 77, "magnetic_order": "antiferromagnetic"}, "notes_on_the_results": {"notes": ["Within 1.5 eV of the Fermi level the density of states, per eV and atom and averaged over about 0.1 eV, is highest (1.89) at the upper end of that range. Within 1.5 eV of the Fermi level it is lowest (0.78) at +0.10 eV."]}, "run_times": {"this_property": ["Our DFT code, r²SCAN single point with density of states (12 atoms, 9×9×9 k-mesh, 16×16×16 k-mesh for the density of states, spin-polarised): 8.4 min on 16 vCPUs (Intel Xeon)."]}}